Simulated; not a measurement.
{"formula": "BeAlSiO4(OH)", "space_group": "P2_1/c", "property": "surface energy and band edges", "of": {"face": "(1 2 -1)", "termination": "Be (out of BeO3), with 2 O at 0.51 Å, BeH at 0.97 Å, 3 O (out of BeO3) at 1.23 Å and O at 1.49 Å beneath it as cut"}, "method": {"name": "r²SCAN on a slab, with HSE06 for the band edges that are marked so", "program": "dft", "known_error": "In our tests on ten faces, ionisation energies were on average 0.4 eV off in HSE06 and 0.8 in r²SCAN, and up to 1.1 and 1.7 too low (MgO), and seven faces' affinities 0.3 and 0.4 eV off on average, and up to 0.9 and 1.2; the surface energy is untested."}, "notes": ["The band edges are the crystal's own, and leave out the face's states in the gap.", "The cut isn't flat, but goes round some atoms.", "The cut breaks 8.3 Al–O (1.91 to 1.98 Å) and 6.2 Be–O (1.66 to 1.67 Å) bonds per nm², for the two new faces together.", "The slab is bare and stoichiometric. A learned potential (PET-OMat) chose its cut and starting positions, from which r²SCAN relaxed it, with its middle held. A reconstruction may have been missed.", "The remaining notes are on the crystal's structure and ground state.", "The gap in r²SCAN is typically 20 to 30% too narrow, by our tests."], "caution": "Some of these results are doubtful; see the notes after them.", "structure": {"cell": {"a": 4.632, "b": 14.328, "c": 4.778, "beta": 100.26}, "sites": [["Be", "4e", 0.043, 0.1989, 0.3262], ["Al", "4e", 0.4574, 0.555, 0.2486], ["H", "4e", 0.512, 0.2043, 0.4783], ["Si", "4e", 0.0362, 0.6004, 0.6771], ["O", "4e", 0.0261, 0.7002, 0.8434], ["O", "4e", 0.1517, 0.6229, 0.3789], ["O", "4e", 0.2631, 0.5324, 0.8815], ["O", "4e", 0.2891, 0.0532, 0.8991], ["O", "4e", 0.3789, 0.168, 0.3418]], "relaxed_in": "r²SCAN", "starting_structure": "a measured one from the Crystallography Open Database", "slab": {"atoms": 216, "thickness_A": 19.3, "surface_cell": {"a": 6.03, "b": 16.05, "gamma": 89.2}}}, "values": {"surface_energy_J_per_m2": 1.43, "ionisation_energy_eV": 7.84, "electron_affinity_eV": 1.49, "ionisation_energy_hse06_eV": 8.7, "electron_affinity_hse06_eV": 1.18, "gap_at_face_eV": 3.68, "filled_surface_states_above_valence_top_eV": 1.64, "empty_surface_states_below_conduction_bottom_eV": 1.02, "tensile_surface_stress_averaged_over_directions_N_per_m": 0.8, "outer_atoms_move_out_from_slab_middle_A": {"Be": -0.76}}, "ground_state": {"method": "r²SCAN", "program": "dft", "energy_above_hull_meV_per_atom": 0, "magnetic_order": "none"}, "notes_on_the_results": {"notes": ["Relaxing forms new H–O bonds of 1.00 Å.", "It moves Be atoms by up to 1.7 Å, so the values are of a face that has rearranged, and may no longer end as it was cut.", "The gap is wider than any in our tests, so the band edges may be off by more than in those."]}, "run_times": {"this_property": ["The learned potential PET-OMat, first guess at the structure, which DFT may not use (36 atoms): 19 s on 4 vCPUs (AMD EPYC).", "The learned potential PET-OMat, screening and relaxations of candidate slabs, 5 runs: from 10 s (at most 128 atoms) to 19 min (at most 200 atoms, 6 faces) on 16 vCPUs (AMD EPYC), summing to 46 min.", "r²SCAN relaxation in a fixed cell, 8 runs (cell with vacuum): from 17 s (36 atoms, 16 k-points, 4 steps) to 2.7 min (180 atoms, 8 k-points, 11 steps) on 16 vCPUs, summing to 8.5 min.", "r²SCAN single point, 3 runs (36 atoms): from 14 s (9 k-points, cell with vacuum) to 35 s (25 k-points, cell with vacuum) on 4 vCPUs, summing to 71 s.", "r²SCAN single point, 12 runs: from 8 s (36 atoms, 64 k-points) to 1.9 min (216 atoms, 8 k-points, cell with vacuum) on 16 vCPUs (AMD EPYC), summing to 8.0 min.", "r²SCAN single point with band energies, 4 runs (cell with vacuum): from 55 s (72 atoms, 25 k-points, bands at 38 k-points) to 3.3 min (180 atoms, 10 k-points, bands at 18 k-points) on 16 vCPUs (AMD EPYC), summing to 9.1 min.", "r²SCAN single point with band energies, 2 runs (36 atoms, bands at 1 k-point): 10 s (16 k-points) and 13 s (24 k-points) on 4 vCPUs (AMD EPYC).", "HSE06 single point with band energies (36 atoms, 16 k-points, bands at 1 k-point): 14 s on 16 vCPUs (AMD EPYC).", "HSE06 single point, 4 runs (cell with vacuum): from 20 s (36 atoms, 9 k-points) to 86 s (108 atoms, 3 k-points) on 16 vCPUs (AMD EPYC), summing to 4.2 min.", "Together these used 20 vCPU-hours.", "These runs were for 4 cuts of its faces together."]}}